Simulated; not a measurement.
{"material": "amorphous Ti₅₄Sr₂₂Zr₁₅Hf₉ oxide", "family": "amorphous high-κ oxides", "design": {"base": "Ti", "second": "Zr", "second_percent": 15, "third": "Hf", "third_percent": 9, "fourth": "Sr", "fourth_percent": 22, "nitrogen": 0}, "nominal_atomic_percent": {"Hf": 3.24, "O": 64.03, "Sr": 7.91, "Ti": 19.42, "Zr": 5.4}, "method": "One cell of this glass, which learned potentials quenched from the melt and DFT then relaxed. One cell's values scatter about the glass's. Springs kept the hot anions from pairing. So fast a quench leaves more disorder than a real glass has, and the composition may really crystallise or unmix. VASP then calculated the cells in r²SCAN+rVV10 at one k-point, without spin. A cell counts as relaxed if no force is over 0.15 eV/Å. A learned potential proposes how the ions follow a strain or a field, and directions in which it slides are pinned. That can leave one cell's modulus a fifth too high. The moduli are Voigt's averages, an upper bound. Neighbours are counted within 1.32 times the cation's usual distance to its three nearest anions, and their means are over the cations. The mean bond length averages each kind of bond's median. The formation energy is from the elements' crystals and molecules, whose runs had their own cutoff and k-meshes, with no correction. The electrons' responses are plain r²SCAN's. The spectrum is of independent electrons on a finer mesh, with the empty bands raised by HSE06's shift. Tauc's line is fitted where α is 30,000 to 200,000 per cm, and no gap is given where it ends well below the cells' lowest transitions. The index is at 633 nm, from ε∞ in a finite field, with that spectrum's dispersion.", "check_against_measurements": {"summary": "Against measurements on dense films and bulk glasses of oxides and oxynitrides, this method's mean error, and its root-mean-square error in a change, were: density 1% low and 5% (45 cases); Young's modulus 18% low and 21% (29 cases); index 1% high and 3% (34 cases); dielectric constant κ 3% low and 37% (76 cases); Tauc gap 13% low and 23% (31 cases, and 1 with no value). Over amorphous materials of all sorts, they were 1% high and 2% for 50 bond lengths, and 1% high and 13% for 53 coordination numbers. No formation energy or thermal conductivity was compared.", "properties": {"density": {"bar": "met", "least_change_taken_as_resolved": "12%"}, "Young's modulus": {"bar": "missed, with an error in a change of 21% (23% among films), against a bar of 11% and 64% for predicting no change", "least_change_taken_as_resolved": "26%"}, "refractive index": {"bar": "missed, with an error in a change of 4.1% among films, against a bar of 3.5% and 19% for predicting no change", "least_change_taken_as_resolved": "7%"}, "dielectric constant κ": {"bar": "missed, with an error in a change of 37% (45% among films), against a bar of 15% and 90% for predicting no change", "least_change_taken_as_resolved": "57%"}, "Tauc gap": {"bar": "missed, with an error in a change of 23%, against a bar of 9% and 39% for predicting no change", "least_change_taken_as_resolved": "26%"}, "mean bond length": {"bar": "missed, with an error in a change of 2.7% among films, against a bar of 2% and 22% for predicting no change", "least_change_taken_as_resolved": "4%"}, "mean coordination number": {"bar": "missed, with an error in a change of 13% (15% among films), against a bar of 10% and 69% for predicting no change", "least_change_taken_as_resolved": "17%"}}}, "atoms_in_the_cell": {"Hf": 3, "O": 64, "Sr": 8, "Ti": 20, "Zr": 5}, "density_g_per_cm3": 4.659, "youngs_modulus_gpa": 90.447, "mean_coordination": 6.194, "mean_bond_length_angstrom": 2.15, "formation_energy_ev_per_atom": -3.444, "bulk_modulus_gpa": 87.627, "shear_modulus_gpa": 34.054, "failures": [], "structure_from_the_learned_potential": {"cubic_cell_side_angstrom": 10.93, "positions_angstrom": {"Hf": [[6.228, 7.055, 3.891], [3.161, 0.191, 5.729], [1.879, 5.407, 9.911]], "O": [[9.66, 9.047, 9.498], [1.417, 2.065, 2.34], [6.087, 3.413, 4.408], [1.562, 1.144, 4.836], [6.12, 5.155, 10.915], [1.465, 4.553, 3.284], [4.886, 0.97, 8.76], [2.348, 10.817, 7.524], [4.688, 6.638, 5.146], [0.734, 3.829, 10.718], [1.066, 4.604, 8.198], [4.682, 7.329, 0.195], [1.695, 7.077, 0.198], [9.587, 4.375, 5.24], [1.23, 3.722, 5.64], [3.705, 2.884, 3.934], [6.139, 3.061, 7.043], [9.795, 10.377, 4.552], [0.247, 9.97, 0.302], [2.535, 9.561, 4.595], [5.266, 3.216, 1.638], [3.009, 4.997, 0.742], [3.732, 4.59, 6.57], [10.44, 5.657, 2.579], [4.721, 9.218, 9.248], [7.331, 5.83, 5.168], [6.868, 8.367, 5.451], [7.004, 1.469, 2.611], [6.99, 8.495, 8.101], [6.204, 9.786, 1.043], [5.098, 0.961, 4.951], [0.357, 8.062, 1.981], [1.688, 6.998, 4.183], [10.25, 1.424, 10.038], [10.08, 7.56, 4.339], [9.587, 3.778, 8.386], [10.918, 6.409, 9.514], [5.8, 6.258, 7.597], [3.126, 3.246, 9.059], [7.978, 7.867, 3.078], [7.956, 3.199, 0.229], [8.444, 6.132, 8.009], [2.316, 0.705, 10.077], [7.385, 10.231, 3.946], [0.106, 6.362, 6.606], [10.408, 10.779, 7.57], [8.484, 2.173, 4.754], [1.38, 8.85, 9.228], [7.192, 10.838, 6.703], [4.317, 0.681, 2.307], [4.945, 8.811, 3.608], [3.651, 6.756, 2.627], [8.168, 4.234, 2.767], [3.395, 2.096, 6.668], [9.256, 7.455, 0.59], [4.755, 9.913, 6.555], [3.228, 6.477, 8.835], [7.273, 10.692, 9.278], [2.944, 7.674, 6.408], [6.106, 5.779, 2.362], [1.065, 2.067, 8.04], [9.075, 8.446, 6.531], [9.621, 0.932, 2.25], [3.219, 9.421, 1.019]], "Sr": [[0.879, 10.548, 2.673], [0.734, 8.727, 6.48], [10.24, 3.268, 1.702], [7.985, 0.701, 0.405], [6.997, 7.971, 10.523], [10.439, 1.825, 6.113], [7.104, 4.173, 8.887], [3.093, 2.469, 0.691]], "Ti": [[6.158, 10.286, 5.368], [10.917, 2.921, 9.289], [4.959, 3.044, 5.86], [4.054, 6.373, 7.076], [5.359, 1.998, 3.107], [7.895, 4.082, 4.52], [3.139, 1.398, 8.593], [2.237, 3.605, 7.184], [6.867, 4.082, 1.33], [3.318, 7.825, 4.527], [4.656, 5.87, 1.134], [4.741, 9.837, 1.966], [8.752, 8.837, 4.708], [7.3, 7.127, 6.94], [8.518, 0.769, 3.632], [10.873, 8.218, 10.807], [5.724, 10.348, 8.281], [1.957, 2.778, 3.9], [9.659, 7.26, 2.393], [10.226, 5.63, 8.045]], "Zr": [[3.172, 8.467, 10.173], [0.153, 5.549, 4.741], [1.758, 6.312, 2.201], [0.599, 10.765, 9.325], [8.665, 9.84, 7.995]]}}, "structure_relaxed_by_dft": {"cubic_cell_side_angstrom": 10.94, "positions_angstrom": {"Hf": [[6.216, 7.067, 3.89], [3.172, 0.218, 5.752], [1.862, 5.42, 9.929]], "O": [[9.658, 9.092, 9.514], [1.381, 2.104, 2.38], [6.098, 3.382, 4.381], [1.571, 1.17, 4.88], [6.173, 5.19, 0.003], [1.531, 4.599, 3.35], [4.904, 0.967, 8.774], [2.355, 10.851, 7.556], [4.692, 6.664, 5.187], [0.738, 3.827, 10.734], [1.066, 4.608, 8.214], [4.676, 7.311, 0.202], [1.678, 7.098, 0.201], [9.594, 4.389, 5.229], [1.226, 3.724, 5.678], [3.711, 2.858, 3.944], [6.188, 3.1, 7.001], [9.822, 10.347, 4.525], [0.272, 9.992, 0.295], [2.541, 9.597, 4.619], [5.265, 3.219, 1.632], [2.994, 5.029, 0.759], [3.735, 4.597, 6.588], [10.519, 5.658, 2.541], [4.721, 9.227, 9.25], [7.305, 5.82, 5.171], [6.881, 8.353, 5.455], [7.0, 1.431, 2.612], [6.992, 8.503, 8.094], [6.195, 9.759, 1.03], [5.095, 0.924, 4.914], [0.339, 8.088, 1.999], [1.678, 7.054, 4.189], [10.252, 1.422, 10.027], [10.058, 7.495, 4.348], [9.595, 3.781, 8.389], [10.915, 6.419, 9.52], [5.8, 6.254, 7.635], [3.125, 3.266, 9.09], [7.977, 7.842, 3.083], [7.957, 3.176, 0.241], [8.449, 6.132, 8.015], [2.321, 0.736, 10.105], [7.406, 10.215, 3.954], [0.123, 6.374, 6.617], [10.419, 10.793, 7.548], [8.518, 2.166, 4.714], [1.375, 8.87, 9.235], [7.192, 10.83, 6.687], [4.302, 0.678, 2.262], [4.965, 8.84, 3.639], [3.678, 6.782, 2.651], [8.187, 4.264, 2.766], [3.439, 2.111, 6.69], [9.25, 7.474, 0.59], [4.755, 9.93, 6.562], [3.214, 6.494, 8.854], [7.282, 10.72, 9.258], [2.929, 7.689, 6.431], [6.102, 5.759, 2.39], [1.078, 2.069, 8.055], [9.088, 8.452, 6.53], [9.625, 0.905, 2.226], [3.226, 9.403, 1.014]], "Sr": [[0.895, 10.57, 2.665], [0.723, 8.746, 6.447], [10.222, 3.255, 1.676], [7.983, 0.663, 0.393], [6.983, 7.919, 10.508], [10.432, 1.852, 6.14], [7.125, 4.156, 8.911], [3.06, 2.5, 0.718]], "Ti": [[6.151, 10.273, 5.351], [10.929, 2.924, 9.3], [4.966, 3.091, 5.851], [4.058, 6.382, 7.083], [5.359, 1.975, 3.091], [7.899, 4.087, 4.521], [3.162, 1.409, 8.629], [2.24, 3.601, 7.215], [6.876, 4.086, 1.339], [3.31, 7.851, 4.559], [4.664, 5.86, 1.154], [4.733, 9.834, 1.963], [8.761, 8.816, 4.708], [7.295, 7.113, 6.946], [8.542, 0.737, 3.624], [10.877, 8.263, 10.81], [5.731, 10.348, 8.273], [1.953, 2.806, 3.936], [9.673, 7.25, 2.379], [10.244, 5.639, 8.047]], "Zr": [[3.177, 8.444, 10.167], [0.165, 5.561, 4.744], [1.765, 6.345, 2.208], [0.623, 10.794, 9.297], [8.673, 9.856, 7.993]]}}, "run_times": ["melt and quench on the learned potential PET-MAD-S 1.6 (with VASP's single points, to correct its pressure), 6 runs (97 to 103 atoms): 6,710 to 7,670 s each on 4 vCPUs (AMD EPYC).", "r²SCAN+rVV10 relaxation in VASP, 6 runs (97 to 103 atoms): 359 to 2,051 s each on 16 vCPUs (AMD EPYC, Intel Xeon).", "r²SCAN response to a field in VASP, 4 runs (97 to 100 atoms): 945 to 2,311 s each on 16 vCPUs (AMD EPYC, Intel Xeon).", "r²SCAN+rVV10 force constants in VASP, 4 runs (97 to 100 atoms): 783 to 1,167 s each on 16 vCPUs (AMD EPYC, Intel Xeon).", "r²SCAN+rVV10 elastic constants in VASP, 6 runs (97 to 103 atoms): 1,172 to 2,139 s each on 16 vCPUs (AMD EPYC, Intel Xeon).", "HSE06 levels in VASP, 4 runs (97 to 100 atoms): 304 to 682 s each on 16 vCPUs (AMD EPYC).", "r²SCAN optical spectrum in VASP, 4 runs (97 to 100 atoms): 961 to 1,418 s each on 16 vCPUs (AMD EPYC)."]}